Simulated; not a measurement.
{"formula": "ScMg2Cu9", "space_group": "R-3m", "property": "relaxed structure and formation energy", "method": {"name": "r²SCAN", "program": "dft", "known_error": "On alloys and other crystals with few anions or none in our tests, it missed measured formation enthalpies by 0.05 eV per atom and volumes by 1.5% on average. Its competing phases and elements may have used any of our builds. Put on one zero, their energies agreed within 0.13 meV per atom in nine of ten, but about one magnetic run in fifty ended in another state."}, "notes": ["A learned potential took the relaxation's first steps, and DFT finished it. No distortion of lower symmetry was looked for, except any that an order of spins or orbitals brings, so the crystal may be unstable against one.", "The hull is built from a list of measured and predicted phases of these elements, in the same method. Most of those were relaxed by a learned potential and then loosely by DFT, which in a few left the potential's cell as it was.", "In our tests the cohesive energies of 22 transition metals missed by 0.4 eV per atom on average, and a compound carries its elements' errors in proportion.", "The states at the Fermi level are averaged over about 0.1 eV.", "A label such as Cu1 counts that element's sites, in the structure's order.", "The formation energy is relative to hcp Sc (ferromagnetic in r²SCAN, unlike the real metal; the moments lower that metal by about 40 meV per Sc atom), hcp Mg and fcc Cu."], "caution": "Some of these results are doubtful; see the notes after them.", "values": {"formation_energy_eV_per_atom": -0.135, "energy_above_hull_meV_per_atom": 11, "cohesive_energy_eV_per_atom": 3.68, "band_gap_eV": 0.0, "states_at_fermi_level_per_eV_per_atom": 0.45, "unenhanced_sommerfeld_coefficient_mJ_per_K2_per_mol_of_atoms": 1.06, "density_g_per_cm3": 6.67, "volume_Å3_per_atom": 13.81, "magnetic_order": "none", "dimensions_of_bonding": 3, "is_polar": false, "nearest_neighbours_Å": {"Cu–Cu": 2.43, "Sc–Cu": 2.82, "Mg–Cu": 2.84}, "neighbours": {"Sc": "18 Cu (6 at 2.82 and 12 at 3.17 Å) and 2 Mg at 3.45 Å", "Mg": "12 Cu (6 at 2.84, 3 at 2.88 and 3 at 2.90 Å), 3 Mg at 3.03 Å and 1 Sc at 3.45 Å", "Cu1": "6 Cu at 2.44 Å and 6 Mg at 2.88 Å [icosahedron]", "Cu2": "9 Cu (3 at 2.45, 3 at 2.47 and 3 at 2.82 Å) and 3 Sc at 2.82 Å", "Cu3": "7 Cu at 2.43 to 2.47 Å, 3 Mg (2 at 2.84 and 1 at 2.90 Å) and 2 Sc at 3.17 Å [icosahedron]"}, "lowest_mixture_of_other_formulas": [{"formula": "MgCu2", "space_group": "Fd-3m", "share_of_atoms": 0.5, "formation_energy_eV_per_atom": -0.126, "structure_is_from": "the Materials Project"}, {"formula": "ScCu5", "space_group": "F-43m", "share_of_atoms": 0.5, "formation_energy_eV_per_atom": -0.166, "structure_is_by_analogy": true}], "energy_above_that_mixture_meV_per_atom": 11}, "structure": {"cell": {"a": 4.89, "c": 24.001}, "sites": [["Sc", "3a", 0, 0, 0], ["Mg", "6c", 0, 0, 0.1436], ["Cu", "3b", 0, 0, 0.5], ["Cu", "6c", 0, 0, 0.3332], ["Cu", "18h", 0.1656, 0.8344, 0.2495]], "relaxed_in": "r²SCAN", "before_relaxation": {"source": "a calculated one, made by putting other elements into a structure from the Materials Project or the Crystallography Open Database and relaxing it with the learned potential PET-OMat", "space_group": "R-3m", "cell": {"a": 4.949, "c": 24.059}, "sites": [["Sc", "3a", 0, 0, 0], ["Mg", "6c", 0, 0, 0.1427], ["Cu", "3b", 0, 0, 0.5], ["Cu", "6c", 0, 0, 0.3333], ["Cu", "18h", 0.1653, 0.8347, 0.2492]]}}, "notes_on_the_results": {"notes": ["Another structure of this formula, one built by analogy with a form of YMg₂Cu₉, in space group P6_3/mmc, lies 1 meV per atom above the crystal, which counts as a tie, and has nearly the same volume.", "No lower state came from starting with parallel or opposed spins."]}, "run_times": {"relaxation_and_ground_state": ["The learned potential PET-MAD, first guess at the structure, which DFT may not use (12 atoms): 12 s on 4 vCPUs (AMD EPYC).", "r²SCAN single point, 7 runs (12 atoms): from 10 s (196 k-points, light settings) to 20 s (500 k-points) on 4 vCPUs (AMD EPYC), summing to 1.7 min.", "r²SCAN single point, 3 runs (24 atoms, spin-polarised, light settings): from 12 s (98 k-points) to 30 s (128 k-points) on 16 vCPUs (AMD EPYC), summing to 67 s.", "r²SCAN relaxation, 2 runs (12 atoms): 11 s (256 k-points, 5 steps) and 11 s (500 k-points, 4 steps) on 16 vCPUs (AMD EPYC).", "r²SCAN single point with band energies (12 atoms, 256 k-points, bands at 154 k-points): 12 s on 16 vCPUs (AMD EPYC).", "Together these used 35 vCPU-minutes."]}}